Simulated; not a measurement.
{"formula": "NaPb2PuO6", "space_group": "R3", "property": "effective masses", "method": {"name": "r²SCAN without spin–orbit coupling or phonons, as the bare bands' conductivity masses, averaged over each edge's carriers at 300 K", "program": "The DFT code and BoltzTraP2 26.3.1", "known_error": "We have no test on magnets or on bands as narrow as its electrons', whose masses depend strongly on the functional, and whose real carriers often hop as small polarons."}, "notes": ["A carrier's mass is the harmonic mean over directions.", "The distance to the next band is the least at one k-point, among the states within 0.1 eV of the edge.", "A density-of-states mass is that of one band with both spins which would hold as many carriers.", "The moments are held in their order, which a real crystal may have lost at 300 K. Another order, even of nearly the same energy, can halve or double a heavy mass.", "In reality an actinide's 5f bands are much changed by spin–orbit coupling and by correlation, which are left out, so the figures for any edge that is made of them are only a rough guide.", "Coordinates of k are in the reciprocal axes of the conventional cell.", "The remaining notes are on the crystal's structure and ground state.", "A partly filled 5f shell has several states in r²SCAN, and a calculation can end in one that is up to 0.1 eV per atom above the lowest, with another gap and another ranking of the magnetic orders.", "r²SCAN puts the filled 5f levels of plutonium too high and the empty ones too low, so the real gap may be much wider than r²SCAN's, as it was by 1.5 to 2 eV in our tests of three dioxides.", "With spin–orbit coupling a gap in r²SCAN is usually too narrow, so it needn't be nearer the real one than the gap without.", "r²SCAN can choose the wrong magnetic order, or give one to a crystal that really has none."], "caution": "Some of these results are doubtful; see the notes after them.", "values": {"electron_mass_mₑ": 11, "electron_masses_by_direction_mₑ": {"in the ab plane": 9.3, "along c": 18}, "electron_density_of_states_mass_mₑ": 16, "effective_density_of_conduction_states_at_300_K_per_cm3": 1.7e+21, "conduction_bottom_at": "near k = (0.41, −0.05, 1.27)", "distance_to_the_next_conduction_band_of_its_spin_eV": 0.0, "distance_to_the_conduction_bottom_of_the_other_spin_eV": 0.17, "hole_mass_mₑ": 1.2, "hole_masses_by_direction_mₑ": {"in the ab plane": 1.1, "along c": 1.4}, "hole_density_of_states_mass_mₑ": 2.1, "effective_density_of_valence_states_at_300_K_per_cm3": 7.5e+19, "valence_top_at": "zone-boundary point k = (0, 0.5, 1)", "distance_to_the_next_valence_band_of_its_spin_eV": 0.45, "distance_to_the_valence_top_of_the_other_spin_eV": 0.04}, "structure": {"cell": {"a": 6.013, "c": 14.569}, "sites": [["Na", "3a", 0, 0, 0], ["Pb", "3a", 0, 0, 0.2272], ["Pb", "3a", 0, 0, 0.7365], ["Pu", "3a", 0, 0, 0.5093], ["O", "9b", 0.0525, 0.7666, 0.5932], ["O", "9b", 0.0918, 0.3531, 0.1031]], "relaxed_in": "r²SCAN", "starting_structure": "a calculated one from the Alexandria database"}, "ground_state": {"method": "r²SCAN", "program": "dft", "energy_above_hull_meV_per_atom": 75, "magnetic_order": "ferromagnetic", "kind_of_order_is_decided_in_this_method": false}, "notes_on_the_results": {"notes": ["HSE06 puts the conduction bottom at zone-boundary point k = (0.5, 0, 0.5), so the electrons' masses may differ from these.", "The remaining notes are on the crystal's structure and ground state.", "The ground state's moments on plutonium are the spins alone, without the orbital moments that spin–orbit coupling brings. The real moments on plutonium, and their order, may be quite different, or they may vanish.", "The magnetic order is undecided, since the lowest states are too close to rank with confidence."]}, "run_times": {"this_property": ["r²SCAN single point with band energies, 6 runs (10 atoms, 400 k-points, spin-polarised): from 20 s (bands at 60 k-points) to 83 s (bands at 320 k-points) on 16 vCPUs, summing to 4.8 min.", "BoltzTraP2, band interpolation and Boltzmann transport (10 atoms, 11 bands, 566 irreducible k-points): 9 s on 4 vCPUs (AMD EPYC).", "Together these used 78 vCPU-minutes."]}}